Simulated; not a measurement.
{"formula": "Cd5MnBr12", "space_group": "C2/m", "property": "orbital make-up of the electronic states", "method": {"name": "r²SCAN+U+rVV10 (U = 1.7 eV on Mn), with Löwdin's projections of the states", "program": "our DFT code", "known_error": "In our tests on eleven compounds of Cr to Ni, VASP's U, which acts on other orbitals than our DFT code's, gave the d states 1 to 9 points more of the valence edge, in one made the lowest empty state another band's, and moved the d states' centre up by up to 0.4 eV and the anion's p down by up to 0.6 in the five where those were compared, while another choice of orbitals often changes a share by 10 to 60% of itself."}, "notes": ["Our DFT code projects the states on free atoms' orbitals, made orthogonal by Löwdin's method, and our own script averages over energy, so counts and shares are approximate.", "A shell's centre is the mean energy of the middle 80% of its filled states, over all its element's atoms, and its marks are the means around their 10% and 90% points. Its count includes its share of the bonds, so a formally empty shell has one too.", "In our tests against measurement (in arXiv:1505.05245 and arXiv:2007.11150), r²SCAN put the d states of Zn and Cd 1.6 to 3.2 eV too high.", "Energies are from the valence-band top, and states are counted down to −12 eV, or −17 for Cd 4d and Br 4p. A shell may have gaps between its marks, so its centre is a mean and needn't be a level. Weight in a distant band can pull a mark far out, and the centre too.", "The U lowers the filled states of the shell that it acts on and raises the empty ones, so these figures depend on its size.", "The shares of the highest filled and the lowest empty state are means over any states that are degenerate with them. Those within 0.3 eV can differ, since a flatter band nearby can outweigh that state.", "These states are calculated without spin–orbit coupling, which would split Br 4p.", "The remaining notes are on the crystal's structure and ground state.", "In our tests on five chlorides and bromides, the gap in r²SCAN with a U was up to 1.5 eV too narrow.", "r²SCAN+U+rVV10 can choose the wrong magnetic order, or give one to a crystal that really has none."], "caution": "Some of these results are doubtful; see the notes after them.", "structure": {"cell": {"a": 6.861, "b": 11.884, "c": 12.763, "beta": 79.69}, "sites": [["Cd", "2a", 0, 0, 0], ["Cd", "4g", 0, 0.3333, 0], ["Cd", "4h", 0, 0.1667, 0.5], ["Mn", "2d", 0, 0.5, 0.5], ["Br", "4i", 0.1341, 0, 0.6227], ["Br", "4i", 0.2913, 0, 0.1255], ["Br", "8j", 0.1216, 0.3375, 0.6227], ["Br", "8j", 0.2084, 0.1668, 0.8745]], "relaxed_in": "r²SCAN+U+rVV10 (U = 1.7 eV on Mn)", "starting_structure": "a calculated one from the Alexandria database"}, "values": {"filled_shells": {"Cd 4d": {"electrons_per_atom": 10.0, "centre_eV": -7.29, "lower_mark_eV": -7.5, "upper_mark_eV": -7.1}, "Mn 3d": {"electrons_per_atom": 5.2, "centre_eV": -3.01, "lower_mark_eV": -3.8, "upper_mark_eV": -0.9}, "Br 4p": {"electrons_per_atom": 5.6, "centre_eV": -1.75, "lower_mark_eV": -3.6, "upper_mark_eV": -0.5}}, "shares_within_0.3_eV_of_the_valence_band_top_percent": {"Br 4p": 78, "Mn 3d": 20, "the rest": 1}, "shares_within_0.3_eV_of_the_conduction_band_bottom_percent": {"Br 4p": 22, "Mn 3d": 2, "the rest": 76}, "shares_of_the_highest_filled_state_percent": {"Br 4p": 79, "Mn 3d": 19, "Cd 4d": 1, "the rest": 1}, "shares_of_the_lowest_empty_state_percent": {"Br 4p": 19, "Mn 3d": 2, "the rest": 79}}, "ground_state": {"method": "r²SCAN+U+rVV10", "program": "our DFT code", "energy_above_hull_meV_per_atom": 1, "magnetic_order": "antiferromagnetic", "kind_of_order_is_decided_in_this_method": false}, "notes_on_the_results": {"notes": ["The rest of the states lies in shells that aren't named, such as most elements' outer s, or in no orbital, as between the atoms. At the conduction-band bottom it is so large that the named shells are a poor description. Most metals' empty p shells aren't projected on, so their neighbours' counts and shares take in part of that weight.", "The remaining notes are on the crystal's structure and ground state.", "The magnetic order is undecided, since the lowest states are too close to rank with confidence."]}, "run_times": {"this_property": ["Our DFT code, r²SCAN+U+rVV10 single point with density of states (36 atoms, 36 k-points, 288-point k-mesh for the density of states, spin-polarised): 6.3 min on 16 vCPUs (Intel Xeon)."]}}